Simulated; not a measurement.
{"formula": "B6P", "space_group": "R-3m", "property": "sound speeds, the Debye temperature, and rough estimates of the thermal conductivity", "method": {"name": "Christoffel's equation for sound, starting from the crystal as relaxed in vdW-DF2", "program": "VASP 6.6.1", "run_in": "vdW-DF2", "by_quantity": ["Debye temperature, longitudinal speed of sound, transverse speed of sound: vdW-DF2, from the elastic constants"], "in_general": "The elastic constants, from strained cells in the ground state's own method, give the speeds and the Debye temperature. Cahill's model gives the conductivity of a glass, and Slack's formula a rough one for the crystal, with no scattering calculated and the anharmonicity guessed from Poisson's ratio. In our test on 51 measured crystals, with r²SCAN's elastic constants, Slack's was typically off by a factor of 2.6, either way. The ground state's own program gives the stresses. Our own scripts fit the elastic constants to them, and apply the published formulas."}, "values": {"longitudinal_sound_speed_of_a_polycrystal_in_km/s": 13.23, "shear_sound_speed_of_a_polycrystal_in_km/s": 8.7, "Debye_mean_of_the_sound_speeds_in_km/s": 9.53, "highest_sound_speed_in_any_direction_in_km/s": 13.53, "lowest_sound_speed_in_any_direction_in_km/s": 8.52, "acoustic_impedance_of_a_polycrystal_in_MRayl": 33.6, "Debye_temperature_from_the_elastic_constants_in_K": 1366, "least_lattice_thermal_conductivity_at_300_K_by_Cahill's_model_in_W/(m_K)": 1.79, "lattice_thermal_conductivity_at_300_K_by_Slack's_formula_in_W/(m_K)": 135.3}, "structure": {"cell": {"a": 6.031, "c": 11.931}, "sites": [["B", "18h", 0.105, 0.895, 0.3828], ["B", "18h", 0.155, 0.845, 0.5285], ["P", "6c", 0, 0, 0.0958]], "relaxed_in": "vdW-DF2", "starting_structure": "a calculated one from the Materials Project"}, "notes_on_the_results": {"notes": ["Sound, from the elastic constants by VASP's vdW-DF2: in a polycrystal 13.23 km/s lengthwise and 8.70 in shear, from a bulk modulus of 188 GPa, a shear modulus of 192 GPa and a density of 2.54 g/cm³. Its acoustic impedance is 33.6 MRayl.", "The three waves' speeds in km/s are 13.43, 8.94 and 8.57 along a; 12.64, 8.78 and 8.78 along c. Over all directions they range from 8.52 to 13.53.", "Debye temperature: 1366 K, from a mean speed of 9.53 km/s, which is over the single crystal's directions and weights the slowest waves most.", "Cahill's model gives 1.79 W/(m K) at 300 K for the conductivity that its lattice would have as a glass, which is roughly the least that it could have.", "Slack's formula gives 140 W/(m K) at 300 K, for 14 atoms in the primitive cell and a Grüneisen parameter of 1.02, which is only guessed from Poisson's ratio, 0.12. No scattering of phonons was calculated."]}, "run_times": {"this_calculation": ["The learned potential PET-OMat, finite-difference Hessian to precondition DFT's relaxation, 4 runs (14 atoms): 10 to 13 s each on 4 vCPUs (AMD EPYC), summing to 46 s.", "VASP, vdW-DF2 relaxation in a fixed cell for the elastic constants, 4 runs (14 atoms, 175 k-points, 3 steps): 1.8 to 3.2 min each on 16 vCPUs, summing to 8.9 min.", "Together these used 2.4 vCPU-hours."]}}